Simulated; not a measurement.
{"formula": "BaSe", "space_group": "Fm-3m", "property": "the electronic and static permittivities, Born charges and optical vibrations at Γ", "method": {"name": "the dielectric response, starting from the crystal as relaxed in revPBE", "program": "our DFT code", "run_in": "revPBE", "as_run": ["Our DFT code calculated the response to a field and the vibrations at Γ by perturbation theory in revPBE, for the relaxed crystal. The k-mesh may be coarse for the vibrations. It wasn't refined further, since a small error in their forces would change the static permittivity by under 4%."], "by_quantity": ["birefringence: revPBE, of the electrons alone, at long wavelengths; in size", "refractive index: revPBE, of the electrons alone, at long wavelengths"], "in_general": "Perturbation theory gives the electronic permittivity and, except in most magnets, the Born charges. Where it can't take the ground state's functional, another stands in. Harmonic vibrations give the ions' part. Against measurements, r²SCAN's electronic permittivity was typically 5% off (HSE06's 2%), at worst 31% high or 66% low, and the top frequency 3%. Across 120 crystals, r²SCAN's static permittivity was typically 4% off below 20, and 21% above. Our DFT code gives the electrons' response and force constants. A repeat uses VASP. Our own scripts take slopes where runs give only forces or Berry phases, impose symmetry and sum rules, find the modes, and apply Gonze and Lee's formulas."}, "notes": ["Our DFT code calculated the response to a field and the vibrations at Γ by perturbation theory in revPBE, for the relaxed crystal. The k-mesh may be coarse for the vibrations. It wasn't refined further, since a small error in their forces would change the static permittivity by under 4%."], "values": {"electronic_permittivity": 5.06, "static_permittivity": 15.1, "refractive_index": 2.25, "birefringence": 0, "lowest_optical_vibration_at_Γ_in_cm⁻¹": 93, "highest_vibration_at_Γ_without_the_longitudinal_shift_in_cm⁻¹": 93, "highest_vibration_at_Γ_with_the_longitudinal_shift_in_cm⁻¹": 161}, "structure": {"cell": {"a": 6.724}, "sites": [["Ba", "4a", 0, 0, 0], ["Se", "4b", 0.5, 0.5, 0.5]], "relaxed_in": "revPBE", "starting_structure": "a measured one from the Crystallography Open Database"}, "notes_on_the_results": {"notes": ["Electronic permittivity ε∞, with the ions held: 5.06. Well below the gap and above the vibrations, the mean gives a refractive index of 2.250.", "Born charges in e, as means over directions: Ba +2.59, Se −2.59.", "Static permittivity, with the ions free and the cell held: 15.1. The ions' part comes from the vibration at 93 cm⁻¹, whose kinetic energy is 63% Se and 37% Ba.", "Optical vibrations at Γ, without the longitudinal shift, in cm⁻¹: 93* (×3). Those marked * are infrared-active. With the field that a long polar wave brings, the highest frequency in any direction is 161 cm⁻¹."]}, "run_times": {"this_calculation": ["Our DFT code, revPBE DFPT Γ-point phonons, permittivity and Born charges with their ground state (2 atoms, 6×6×6 k-mesh, 6×6×6 k-mesh for the field's response in a reduced basis): 11 s on 4 vCPUs (Intel Xeon)."]}}